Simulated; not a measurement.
{"formula": "MgZrRhAl", "space_group": "F-43m", "property": "Raman spectrum", "method": {"name": "harmonic modes at Γ, from force constants, Born charges and Raman tensors by perturbation theory in r²SCAN, with Placzek's formula for a powder's areas at 532 nm and 300 K, off resonance", "program": "The DFT code, with our own scripts for the modes, their symmetries and their areas", "known_error": "In our tests on 40 insulators, half of 110 measured Raman lines were met within 1.4%, and nine in ten within 7%; the line of largest area was the one that is measured strongest in 8 of 10 crystals (whose spectra we took from memory), and no efficiency was set against a measured one."}, "notes": ["Strongest means of largest area. Widths aren't calculated, and a narrow line may stand taller.", "Polar modes are given at their transverse frequencies, with only the Raman area that is scattered within about 15 cm⁻¹ of those. Their longitudinal and oblique waves scatter at other frequencies, and are left out of the lines, the total and the shares.", "Stability away from Γ wasn't calculated.", "The remaining notes are on the crystal's structure and ground state.", "In an intermetallic compound, boride, carbide or silicide of a transition metal, the gap in r²SCAN can be too wide as well as too narrow."], "caution": "Some of these results are doubtful; see the notes after them.", "values": {"lines_allowed_by_symmetry": 3, "strongest_line_cm-1": 247, "strongest_line_percent_of_area": 75, "strongest_line_efficiency_1e-9_per_cm_per_sr": 12000, "total_efficiency_1e-9_per_cm_per_sr": 16000, "lines": [{"frequency_cm-1": 160, "symmetry": "T2", "area_percent_of_strongest": 21, "kinetic_energy_and_motion": "Rh 56%, Zr 18%, Mg 17%"}, {"frequency_cm-1": 247, "symmetry": "T2", "area_percent_of_strongest": 100, "kinetic_energy_and_motion": "Al 58%, Zr 37%"}, {"frequency_cm-1": 337, "symmetry": "T2", "area_percent_of_strongest": 14, "kinetic_energy_and_motion": "Mg 68%, Al 23%"}], "optical_modes_by_where_symmetry_allows_them": {"Raman and infrared": "3T2"}, "mean_electronic_permittivity": 20.42}, "structure": {"cell": {"a": 6.43}, "sites": [["Mg", "4a", 0, 0, 0], ["Zr", "4c", 0.25, 0.25, 0.25], ["Rh", "4b", 0.5, 0.5, 0.5], ["Al", "4d", 0.75, 0.75, 0.75]], "relaxed_in": "r²SCAN", "starting_structure": "a calculated one from the Open Quantum Materials Database"}, "ground_state": {"method": "r²SCAN", "program": "dft", "energy_above_hull_meV_per_atom": 53, "magnetic_order": "none"}, "notes_on_the_results": {"notes": ["With a least direct gap of only 1.36 eV in r²SCAN, the Raman strengths are rough, and in our test a gap of 1.2 eV gave ZnO the wrong strongest line. They grow fast as a gap narrows, so any error in the gap shows in them, and a laser of 2.33 eV that is near the real gap, or above it, gives other strengths, by resonance."]}, "run_times": {"this_property": ["r²SCAN DFPT Γ-point phonons, permittivity and Born charges with their ground state (4 atoms, 7×7×7 k-mesh, further k-points of its own for the field's response): 13 s on 4 vCPUs (Intel Xeon).", "r²SCAN DFPT Raman tensors and χ⁽²⁾ with their ground state (4 atoms, 5×5×5 k-mesh, 6×6×6 k-mesh for the density and further k-points of its own for the field's response): 19 s on 16 vCPUs (Intel Xeon).", "Together these used 5.9 vCPU-minutes."]}}